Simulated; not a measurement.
{"formula": "Ba5As2PO", "space_group": "Cmc2_1", "property": "magnetic ground state among collinear orders", "method": {"name": "r²SCAN+rVV10", "program": "dft", "known_error": "On insulators without a U in our tests, it told rightly whether a magnet has a net moment or is an antiferromagnet in 124 of 135, missed measured ordered moments by 0.4 μB on average, and gave an order to 9 of 22 that really have none. Its competing phases and elements may have used any of our builds. Put on one zero, their energies agreed within 0.13 meV per atom in nine of ten, but about one magnetic run in fifty ended in another state."}, "notes": ["The moments are spins alone, and a site's is that within a sphere whose radius is about 0.4 of its atom's shortest bond.", "A label such as As1 counts that element's sites, in the structure's order."], "caution": "Some of these results are doubtful; see the notes after them.", "structure": {"cell": {"a": 4.954, "b": 18.6, "c": 12.238}, "sites": [["Ba", "4a", 0, 0.0436, 0], ["Ba", "4a", 0, 0.1457, 0.2877], ["Ba", "4a", 0, 0.1438, 0.6654], ["Ba", "4a", 0, 0.2398, 0.9667], ["Ba", "4a", 0, 0.4981, 0.2427], ["As", "4a", 0, 0.3294, 0.6107], ["As", "4a", 0, 0.4128, 0.9817], ["P", "4a", 0, 0.3373, 0.3484], ["O", "4a", 0, -0.0104, 0.7013]], "relaxed_in": "r²SCAN+rVV10", "starting_structure": "a calculated one from the Alexandria database"}, "values": {"magnetic_order": "antiferromagnetic", "kind_of_order_is_decided_in_this_method": true, "net_moment_μB_per_formula_unit": 0.0, "site_moments_μB": {"As1": [0.22, -0.22], "P": [0.28, -0.28]}, "list_of_orders": [{"order": "the ground state's order (spins opposed in half of the As1–P pairs at 4.92 Å and all at 6.85 Å)", "energy_meV_per_magnetic_atom": -3.5}, {"order": "spins opposed in half of the As1–P pairs at 4.92 Å and none at 6.85 Å", "energy_meV_per_magnetic_atom": -2.7}, {"order": "spins opposed in all of the As1–P pairs at 4.92 Å and all at 6.85 Å", "energy_meV_per_magnetic_atom": -2.2}, {"order": "spins opposed in all of the As1–P pairs at 4.92 Å and none at 6.85 Å", "energy_meV_per_magnetic_atom": -1.2}, {"order": "parallel spins", "energy_meV_per_magnetic_atom": 0}]}, "ground_state": {"method": "r²SCAN+rVV10", "program": "dft", "energy_above_hull_meV_per_atom": 78}, "notes_on_the_results": {"notes": ["By their coarse meshes of k-points, the list's energies can be several meV off.", "The crystal's relaxation moved far from the starting structure.", "Spins are parallel out to 3.21 Å, and opposed in half of the As1–P pairs at 4.92 Å and in all of the As1–As1 pairs at 4.95 Å. The spins form (110) layers 1.6 to 3.2 Å apart, two up and two down.", "This is the lowest state found from 19 collinear starts. The list's distances and energies, per magnetic atom, are from rougher runs with fewer k-points, on the structure relaxed from parallel spins. With the full k-points, and relaxed only where that promised a gain, this state lies 3.5 meV per magnetic atom below parallel spins. Relaxing this order promised next to no gain, so its structure is the one to which the parallel start relaxed. The list leaves out further states, from −1.1 up. The atoms that count as magnetic here are half of the As and all of the P.", "In r²SCAN+rVV10, a gap as narrow as this crystal's is often half the real one, or less."]}}